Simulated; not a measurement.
{"formula": "La2ON", "space_group": "R-3m", "property": "electric field gradients and quadrupole couplings", "method": {"name": "r²SCAN", "program": "dft", "known_error": "In our tests on 74 crystals, 83 quadrupole couplings of various elements lay typically 10% from the measured ones, and within 25% four times in five, though small ones can be far off."}, "notes": ["The gradients are for atoms at rest. Vzz is the tensor's principal value of largest size. A coupling is the size of eQVzz/h, for the isotope's tabulated quadrupole moment Q (Stone, IAEA, INDC(NDS)-0833, 2021)."], "caution": "Some of these results are doubtful; see the notes after them.", "values": {"sites": {"La": {"Vzz_1e21_V_per_m2": 0.83, "asymmetry": 0.0, "isotope": "139La", "quadrupole_coupling_size_MHz": 4.11, "highest_NQR_line_MHz": 0.881}, "O": {"Vzz_1e21_V_per_m2": -0.25, "asymmetry": 0.0, "isotope": "17O", "quadrupole_coupling_size_MHz": 0.157, "highest_NQR_line_MHz": 0.047}, "N": {"Vzz_1e21_V_per_m2": 0.2, "asymmetry": 0.0, "Vzz_axis": "along c", "isotope": "14N", "quadrupole_coupling_size_MHz": 0.097, "highest_NQR_line_MHz": 0.073}}}, "structure": {"cell": {"a": 3.691, "c": 18.078}, "sites": [["La", "6c", 0, 0, 0.2482], ["O", "3a", 0, 0, 0], ["N", "3b", 0, 0, 0.5]], "relaxed_in": "r²SCAN", "starting_structure": "a calculated one from the Alexandria database"}, "ground_state": {"method": "r²SCAN", "program": "dft", "energy_above_hull_meV_per_atom": 0, "magnetic_order": "none"}, "notes_on_the_results": {"notes": ["By Löwdin's projections, N's p orbital along the axis of Vzz holds 1.37 electrons, and the two across it 1.37 each on average. These counts move charge from anions to cations, so they compare only between sites with like neighbours, and to about 0.03 electron. In our tests an imbalance of under 0.2 electron followed the gradient poorly.", "At La and O, a coarser mesh of k-points may change the gradient by up to a quarter, or by 0.04 × 10²¹ V/m² where it is small."]}, "run_times": {"this_property": ["r²SCAN single point with electric field gradients (4 atoms, 13,500 k-points): 15 s on 16 vCPUs (AMD EPYC).", "r²SCAN single point with electric field gradients (4 atoms, 5,324 k-points): 19 s on 4 vCPUs (AMD EPYC).", "r²SCAN single point (4 atoms, 2,916 k-points): 21 s on 4 vCPUs (AMD EPYC).", "Together these used 6.7 vCPU-minutes."]}}